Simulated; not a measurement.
{"formula": "YMg2Au", "space_group": "F-43m", "property": "Mössbauer parameters", "of": {"nucleus": "197Au"}, "method": {"name": "r²SCAN", "program": "dft", "known_error": "In our tests on ten salts, and no alloy, its splittings missed the measured ones by 0.4 mm/s on average, and by as much where they were small."}, "notes": ["The parameters are for atoms at rest. They are calculated with harder PAW data than usual. Velocities are for the γ ray of 77.3 keV.", "The line was fitted to shifts from −1.47 to +2.45 mm/s, so one outside that range may be further off.", "The values leave out spin–orbit coupling."], "values": {"sites": {"Au": {"isomer_shift_mm_per_s": null, "quadrupole_splitting_mm_per_s": 0}}}, "structure": {"cell": {"a": 6.99}, "sites": [["Y", "4a", 0, 0, 0], ["Mg", "4b", 0.5, 0.5, 0.5], ["Mg", "4c", 0.25, 0.25, 0.25], ["Au", "4d", 0.75, 0.75, 0.75]], "relaxed_in": "r²SCAN", "starting_structure": "a calculated one from the Open Quantum Materials Database"}, "ground_state": {"method": "r²SCAN", "program": "dft", "energy_above_hull_meV_per_atom": 95, "magnetic_order": "none"}, "notes_on_the_results": {"notes": ["At Au the isomer shift comes out as +4.58 mm/s.", "By Löwdin's projections, Au's d orbitals hold 9.65 electrons. These counts move charge from anions to cations, so they compare only between sites with like neighbours, and to about 0.03 electron.", "The isomer shift is against a source in Pt, from the density at the nucleus by a straight line that is fitted to the measured shifts of 12 sites. It misses those by nearly a fifth of their range, so the shift isn't given as a value.", "The remaining notes are on the crystal's structure and ground state.", "Another structure of this formula, one from Alexandria in space group Cmcm, lies 82 meV per atom below the crystal."]}, "run_times": {"this_property": ["r²SCAN single point with electric field gradients, 2 runs (4 atoms, 800 eV cutoff): 80 s (17×17×17 k-mesh) and 1.7 min (23×23×23 k-mesh) on 4 vCPUs (Intel Xeon).", "r²SCAN single point (4 atoms, 14×14×14 k-mesh): 15 s on 4 vCPUs (Intel Xeon).", "Together these used 13 vCPU-minutes."]}}